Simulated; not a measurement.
{"formula": "Tl8S3I2", "space_group": "C2/m", "property": "relaxed structure and formation energy", "method": {"name": "r²SCAN+rVV10", "program": "our DFT code"}, "notes": ["A learned potential took the relaxation's first steps, and DFT finished it. No distortion of lower symmetry was looked for, except any that an order of spins or orbitals brings, so the crystal may be unstable against one.", "The values with spin–orbit coupling rest on a further run, with no atom moved. All the others leave it out. In our tests on six compounds, our DFT code and VASP differed by 0.01 eV per atom on average in the coupling's effect on the formation energy.", "The hull is built from a list of measured and predicted phases of these elements, in the same method. Most of those were relaxed by a learned potential and then loosely by DFT, which in a few left the potential's cell as it was.", "Without spin–orbit coupling, which lowers free atoms of Tl, Pb, Bi and Po, the cohesive energy is too high.", "A label such as Tl1 counts that element's sites, in the structure's order.", "Our list of phases has no other structure of this formula, so none was compared.", "Without spin–orbit coupling, a narrow gap in r²SCAN+rVV10 of a compound of Sb, Te, Hg or Tl can be too wide as well as too narrow.", "With spin–orbit coupling a gap in r²SCAN+rVV10 is usually too narrow, so it needn't be nearer the real one than the gap without."], "values": {"formation_energy_eV_per_atom": -0.444, "energy_above_hull_meV_per_atom": 73, "cohesive_energy_eV_per_atom": 2.83, "band_gap_eV": 1.16, "gap_is_direct": false, "least_direct_gap_eV": 1.18, "density_g_per_cm3": 7.25, "volume_Å3_per_atom": 34.96, "magnetic_order": "none", "formation_energy_with_spin_orbit_eV_per_atom": -0.371, "band_gap_with_spin_orbit_eV": 1.05, "least_direct_gap_with_spin_orbit_eV": 1.06, "dimensions_of_bonding": 3, "is_polar": false, "nearest_neighbours_Å": {"Tl–S": 2.9, "Tl–I": 3.21}, "neighbours": {"Tl1": "3 S at 2.96 Å and 1 I at 3.72 Å [TlS₃I, with angles of 84, 88 and 176°]", "Tl2": "2 S at 2.90 Å (92° apart), 1 I at 3.21 Å and 4 Tl (2 at 3.58 and 2 at 3.72 Å)", "Tl3": "2 S at 2.90 and 2.95 Å, 2 I at 3.25 and 3.66 Å and 4 Tl (1 at 3.58, 2 at 3.72 and 1 at 3.77 Å)", "S1": "6 Tl (4 at 2.90 and 2 at 2.96 Å)", "S2": "6 Tl (2 at 2.90, 2 at 2.95 and 2 at 2.96 Å)", "I": "6 Tl (3 at 3.21 to 3.25 and 3 at 3.66 to 3.72 Å)"}, "lowest_mixture_of_other_formulas": [{"formula": "Tl2S", "space_group": "P3", "share_of_atoms": 0.577, "formation_energy_eV_per_atom": -0.418, "structure_is_from": "the Materials Project"}, {"formula": "Tl6SI4", "space_group": "P4/mnc", "share_of_atoms": 0.423, "formation_energy_eV_per_atom": -0.652, "structure_is_from": "the Materials Project"}], "energy_above_that_mixture_meV_per_atom": 73}, "structure": {"cell": {"a": 16.135, "b": 8.135, "c": 7.226, "beta": 106.59}, "sites": [["Tl", "4i", 0.1163, 0, 0.7485], ["Tl", "4i", 0.4121, 0, 0.2364], ["Tl", "8j", 0.099, 0.2711, 0.215], ["S", "2a", 0, 0, 0], ["S", "4h", 0, 0.2441, 0.5], ["I", "4i", 0.2472, 0, 0.4002]], "relaxed_in": "r²SCAN+rVV10", "before_relaxation": {"source": "a calculated one from the Alexandria database", "space_group": "C2/m", "cell": {"a": 16.723, "b": 8.441, "c": 7.396, "beta": 106.3}, "sites": [["Tl", "4i", 0.1079, 0, 0.7367], ["Tl", "4i", 0.4109, 0, 0.2455], ["Tl", "8j", 0.0986, 0.2623, 0.2194], ["S", "2a", 0, 0, 0], ["S", "4h", 0, 0.2504, 0.5], ["I", "4i", 0.2466, 0, 0.4057]]}}, "notes_on_the_results": {"notes": ["Through its 3 S and 1 I, Tl1 shares edges with 5 Tl, and corners with 10 Tl (Tl–S/I–Tl 83 to 180°). Through its 2 S and 1 I, Tl2 shares edges with 3 Tl, and corners with 9 Tl (Tl–S/I–Tl 75 to 170°). Through its 2 S and 2 I, Tl3 shares edges with 5 Tl, and corners with 10 Tl (Tl–S/I–Tl 61 to 180°).", "The formation energy is relative to hcp Tl, orthorhombic S₈ and solid I₂.", "The relaxed crystal is itself among the listed phases, one from Alexandria.", "No moments survive from a start with parallel spins.", "The band gap is indirect, from the zone-boundary point k = (0, 0, 0.5) to Γ. The least direct gap lies at the zone-boundary point k = (0, 0, 0.5). Here k is in the reciprocal axes of the conventional cell."], "on_the_method": {"known_error": "On compounds with a large volume per atom in our tests, it missed measured formation enthalpies by 0.06 eV per atom and volumes by 1.7% on average. Its competing phases and elements may have used any of our builds. Put on one zero, their energies agreed within 0.13 meV per atom in nine of ten, but about one magnetic run in fifty ended in another state."}}, "run_times": {"relaxation_and_ground_state": ["The learned potential PET-MAD, first guess at the structure, which DFT may not use (13 atoms): 8 s on 4 vCPUs (AMD EPYC).", "Our DFT code, r²SCAN+rVV10 single point (13 atoms, 24 k-points, spin-polarised): 8 s on 16 vCPUs (Intel Xeon).", "Our DFT code, r²SCAN+rVV10 single point (13 atoms, 16 k-points): 6 s on 4 vCPUs (Intel Xeon 6975P-C).", "Our DFT code, r²SCAN+rVV10 relaxation (13 atoms, 24 k-points, 9 steps): 25 s on 4 vCPUs (AMD EPYC 9R45).", "Our DFT code, r²SCAN+rVV10 relaxation (13 atoms, 84 k-points, 2 steps): 3 s on one H100 GPU.", "Our DFT code, r²SCAN+rVV10 single point with band energies, 2 runs (13 atoms, 24 k-points): 14 s (bands at 31 k-points) and 37 s (bands at 64 k-points) on 4 vCPUs.", "Our DFT code, r²SCAN+rVV10+SOC single point with band energies (13 atoms, 16 k-points, bands at 10 k-points): 67 s on 4 vCPUs (Intel Xeon Platinum 8124M).", "Our DFT code, r²SCAN+rVV10+SOC single point with band energies (13 atoms, 16 k-points, with a search for the band edges over many further k-points): 29 s on 16 vCPUs (Intel Xeon).", "Together these used 20 vCPU-minutes and 3 s of an H100."]}}